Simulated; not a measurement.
{"series": "On amorphous ZrF₄, one Zr atom takes one I after another", "what_changes": "their number", "about": "These values are gathered from the members' own records, and the series may have further members that aren't given here. A pair of members is compared in the methods that have both. The methods disagree on it if two put it in opposite orders, each by more than any stated margin, and it's otherwise too close to tell if one is within that margin. Signs are counted likewise. A percentage is null where the mean size is within the margin. Agreement between methods doesn't show that they're right.", "quantities": [{"quantity": "the energy to take up the last ligand from its acid, in eV", "methods_and_checks": ["A model of a step in thermal atomic layer etching. Materials and reagents are varied systematically, so this pair needn't be a known or workable etch. Each value is the energy of its equation's right side less the left, so a large positive one is a very unfavourable step. What isn't in square brackets is a gas. Each gas is the one written molecule, though some would condense or form dimers, as those of Al and Ga do strongly. Plane-wave PAW DFT, with no zero-point terms. Learned potentials proposed the structures, r²SCAN+rVV10 converged them, and any other method is a single point on those. RPBE has no dispersion term, so can put a state that dispersion binds, as it does a large adsorbed molecule, far too high. This sort missed our check against the temperatures at which chlorosilanes and TiCl₄ begin to etch fluoride powders, which tests only an order. Over 17 cases, the energy of an atom's whole removal from one flat face in r²SCAN+rVV10 put 28 of 38 like pairs (74%) in the measured order, where the mark was 75% and chance gives 50%. Those cases rest on seven slabs, and no other ligand or sort of surface was tested. With two or more ligands on the atom, one search alone can miss a far lower form. "], "members": [{"member": "1", "note": "[surface] + HI → [Zr with 1 I] + HF. Its own record lists a doubt.", "r²SCAN+rVV10": 0.37, "HSE06-D3(BJ)": 0.24, "rev-vdW-DF2": 0.41, "RPBE": 0.5, "ωB97M-V": 0.44}, {"member": "2", "note": "[Zr with 1 I] + HI → [Zr with 2 I] + HF. With 2 I, a form with a ligand on a neighbouring atom may lie lower. Its own record lists a doubt.", "r²SCAN+rVV10": 0.75, "HSE06-D3(BJ)": 0.41, "rev-vdW-DF2": 0.79, "RPBE": 1.13, "ωB97M-V": 0.74}, {"member": "3", "note": "[Zr with 2 I] + HI → [Zr with 3 I] + HF. With 2 I, a form with a ligand on a neighbouring atom may lie lower. With 3 I, a form with a ligand on a neighbouring atom may lie lower. With 3 I, the Zr atom has moved 2.6 Å from its site. Its own record lists a doubt.", "r²SCAN+rVV10": 0.72, "HSE06-D3(BJ)": 0.51, "rev-vdW-DF2": 0.58, "RPBE": 0.38, "ωB97M-V": 0.82}, {"member": "4", "note": "[Zr with 3 I] + HI → [Zr with 4 I] + HF. With 3 I, a form with a ligand on a neighbouring atom may lie lower. With 3 I, the Zr atom has moved 2.6 Å from its site. With 4 I, the Zr atom has moved 2.7 Å from its site. With 4 I, a ligand is mainly bonded to a neighbouring Zr atom. Its own record lists a doubt.", "r²SCAN+rVV10": 0.74, "HSE06-D3(BJ)": 0.52, "rev-vdW-DF2": 0.73, "ωB97M-V": 0.75}]}, {"quantity": "the energy for the atom to leave with its ligands, in eV", "methods_and_checks": ["A model of a step in thermal atomic layer etching. Materials and reagents are varied systematically, so this pair needn't be a known or workable etch. Each value is the energy of its equation's right side less the left, so a large positive one is a very unfavourable step. What isn't in square brackets is a gas. Each gas is the one written molecule, though some would condense or form dimers, as those of Al and Ga do strongly. Plane-wave PAW DFT, with no zero-point terms. Learned potentials proposed the structures, r²SCAN+rVV10 converged them, and any other method is a single point on those. RPBE has no dispersion term, so can put a state that dispersion binds, as it does a large adsorbed molecule, far too high. This sort missed our check against the temperatures at which chlorosilanes and TiCl₄ begin to etch fluoride powders, which tests only an order. Over 17 cases, the energy of an atom's whole removal from one flat face in r²SCAN+rVV10 put 28 of 38 like pairs (74%) in the measured order, where the mark was 75% and chance gives 50%. Those cases rest on seven slabs, and no other ligand or sort of surface was tested. With two or more ligands on the atom, one search alone can miss a far lower form. "], "members": [{"member": "1", "note": "[Zr with 1 I] → [vacancy] + ZrF₃I. Its own record lists a doubt.", "r²SCAN+rVV10": 2.91, "rev-vdW-DF2": 2.35, "ωB97M-V": 2.89}, {"member": "2", "note": "[Zr with 2 I] → [vacancy] + ZrF₂I₂. With 2 I, a form with a ligand on a neighbouring atom may lie lower. Its own record lists a doubt.", "r²SCAN+rVV10": 2.45, "HSE06-D3(BJ)": 2.53, "rev-vdW-DF2": 1.91, "ωB97M-V": 2.5}, {"member": "3", "note": "[Zr with 3 I] → [vacancy] + ZrFI₃. With 3 I, a form with a ligand on a neighbouring atom may lie lower. With 3 I, the Zr atom has moved 2.6 Å from its site. Its own record lists a doubt.", "r²SCAN+rVV10": 2.02, "HSE06-D3(BJ)": 2.19, "rev-vdW-DF2": 1.65, "ωB97M-V": 2.03}, {"member": "4", "note": "[Zr with 4 I] → [vacancy] + ZrI₄. With 4 I, the Zr atom has moved 2.7 Å from its site. With 4 I, a ligand is mainly bonded to a neighbouring Zr atom. Its own record lists a doubt.", "r²SCAN+rVV10": 1.54, "HSE06-D3(BJ)": 1.79, "ωB97M-V": 1.61}]}, {"quantity": "the energy of the whole removal from this site, in eV", "methods_and_checks": ["A model of a step in thermal atomic layer etching. Materials and reagents are varied systematically, so this pair needn't be a known or workable etch. Each value is the energy of its equation's right side less the left, so a large positive one is a very unfavourable step. What isn't in square brackets is a gas. Each gas is the one written molecule, though some would condense or form dimers, as those of Al and Ga do strongly. Plane-wave PAW DFT, with no zero-point terms. Learned potentials proposed the structures, r²SCAN+rVV10 converged them, and any other method is a single point on those. RPBE has no dispersion term, so can put a state that dispersion binds, as it does a large adsorbed molecule, far too high. This sort missed our check against the temperatures at which chlorosilanes and TiCl₄ begin to etch fluoride powders, which tests only an order. Over 17 cases, the energy of an atom's whole removal from one flat face in r²SCAN+rVV10 put 28 of 38 like pairs (74%) in the measured order, where the mark was 75% and chance gives 50%. Those cases rest on seven slabs, and no other ligand or sort of surface was tested. With two or more ligands on the atom, one search alone can miss a far lower form. "], "members": [{"member": "1", "note": "[surface] + HI → [vacancy] + ZrF₃I + HF. Its own record lists a doubt.", "r²SCAN+rVV10": 3.28, "HSE06-D3(BJ)": 2.97, "rev-vdW-DF2": 2.76, "ωB97M-V": 3.33}, {"member": "2", "note": "[surface] + 2 HI → [vacancy] + ZrF₂I₂ + 2 HF. Its own record lists a doubt.", "r²SCAN+rVV10": 3.58, "HSE06-D3(BJ)": 3.18, "rev-vdW-DF2": 3.11, "ωB97M-V": 3.69}, {"member": "3", "note": "[surface] + 3 HI → [vacancy] + ZrFI₃ + 3 HF. Its own record lists a doubt.", "r²SCAN+rVV10": 3.86, "HSE06-D3(BJ)": 3.35, "rev-vdW-DF2": 3.43, "ωB97M-V": 4.03}, {"member": "4", "note": "[surface] + 4 HI → [vacancy] + ZrI₄ + 4 HF. Its own record lists a doubt.", "r²SCAN+rVV10": 4.11, "HSE06-D3(BJ)": 3.47, "rev-vdW-DF2": 3.71, "ωB97M-V": 4.36}]}, {"quantity": "the energy to take up the last ligand from another reagent, in eV", "methods_and_checks": ["A model of a step in thermal atomic layer etching. Materials and reagents are varied systematically, so this pair needn't be a known or workable etch. Each value is the energy of its equation's right side less the left, so a large positive one is a very unfavourable step. What isn't in square brackets is a gas. Each gas is the one written molecule, though some would condense or form dimers, as those of Al and Ga do strongly. Plane-wave PAW DFT, with no zero-point terms. Learned potentials proposed the structures, r²SCAN+rVV10 converged them, and any other method is a single point on those. RPBE has no dispersion term, so can put a state that dispersion binds, as it does a large adsorbed molecule, far too high. This sort missed our check against the temperatures at which chlorosilanes and TiCl₄ begin to etch fluoride powders, which tests only an order. Over 17 cases, the energy of an atom's whole removal from one flat face in r²SCAN+rVV10 put 28 of 38 like pairs (74%) in the measured order, where the mark was 75% and chance gives 50%. Those cases rest on seven slabs, and no other ligand or sort of surface was tested. With two or more ligands on the atom, one search alone can miss a far lower form. "], "members": [{"member": "1", "note": "[surface] + SiI₄ → [Zr with 1 I] + SiFI₃. Its own record lists a doubt.", "r²SCAN+rVV10": -0.2, "HSE06-D3(BJ)": -0.14, "rev-vdW-DF2": -0.09, "RPBE": 0.01, "ωB97M-V": -0.13}, {"member": "2", "note": "[Zr with 1 I] + SiI₄ → [Zr with 2 I] + SiFI₃. With 2 I, a form with a ligand on a neighbouring atom may lie lower. Its own record lists a doubt.", "r²SCAN+rVV10": 0.18, "HSE06-D3(BJ)": 0.04, "rev-vdW-DF2": 0.29, "RPBE": 0.65, "ωB97M-V": 0.17}, {"member": "3", "note": "[Zr with 2 I] + SiI₄ → [Zr with 3 I] + SiFI₃. With 2 I, a form with a ligand on a neighbouring atom may lie lower. With 3 I, a form with a ligand on a neighbouring atom may lie lower. With 3 I, the Zr atom has moved 2.6 Å from its site. Its own record lists a doubt.", "r²SCAN+rVV10": 0.14, "HSE06-D3(BJ)": 0.13, "rev-vdW-DF2": 0.08, "RPBE": -0.1, "ωB97M-V": 0.24}, {"member": "4", "note": "[Zr with 3 I] + SiI₄ → [Zr with 4 I] + SiFI₃. With 3 I, a form with a ligand on a neighbouring atom may lie lower. With 3 I, the Zr atom has moved 2.6 Å from its site. With 4 I, the Zr atom has moved 2.7 Å from its site. With 4 I, a ligand is mainly bonded to a neighbouring Zr atom. Its own record lists a doubt.", "r²SCAN+rVV10": 0.17, "HSE06-D3(BJ)": 0.15, "rev-vdW-DF2": 0.23, "ωB97M-V": 0.17}]}, {"quantity": "the energy of the whole removal from this site by that reagent, in eV", "methods_and_checks": ["A model of a step in thermal atomic layer etching. Materials and reagents are varied systematically, so this pair needn't be a known or workable etch. Each value is the energy of its equation's right side less the left, so a large positive one is a very unfavourable step. What isn't in square brackets is a gas. Each gas is the one written molecule, though some would condense or form dimers, as those of Al and Ga do strongly. Plane-wave PAW DFT, with no zero-point terms. Learned potentials proposed the structures, r²SCAN+rVV10 converged them, and any other method is a single point on those. RPBE has no dispersion term, so can put a state that dispersion binds, as it does a large adsorbed molecule, far too high. This sort missed our check against the temperatures at which chlorosilanes and TiCl₄ begin to etch fluoride powders, which tests only an order. Over 17 cases, the energy of an atom's whole removal from one flat face in r²SCAN+rVV10 put 28 of 38 like pairs (74%) in the measured order, where the mark was 75% and chance gives 50%. Those cases rest on seven slabs, and no other ligand or sort of surface was tested. With two or more ligands on the atom, one search alone can miss a far lower form. "], "members": [{"member": "1", "note": "[surface] + SiI₄ → [vacancy] + ZrF₃I + SiFI₃. Its own record lists a doubt.", "r²SCAN+rVV10": 2.71, "HSE06-D3(BJ)": 2.59, "rev-vdW-DF2": 2.26, "ωB97M-V": 2.75}, {"member": "2", "note": "[surface] + 2 SiI₄ → [vacancy] + ZrF₂I₂ + 2 SiFI₃. Its own record lists a doubt.", "r²SCAN+rVV10": 2.43, "HSE06-D3(BJ)": 2.43, "rev-vdW-DF2": 2.11, "ωB97M-V": 2.54}, {"member": "3", "note": "[surface] + 3 SiI₄ → [vacancy] + ZrFI₃ + 3 SiFI₃. Its own record lists a doubt.", "r²SCAN+rVV10": 2.14, "HSE06-D3(BJ)": 2.23, "rev-vdW-DF2": 1.92, "ωB97M-V": 2.31}, {"member": "4", "note": "[surface] + 4 SiI₄ → [vacancy] + ZrI₄ + 4 SiFI₃. Its own record lists a doubt.", "r²SCAN+rVV10": 1.83, "HSE06-D3(BJ)": 1.98, "rev-vdW-DF2": 1.71, "RPBE": 0.8, "ωB97M-V": 2.06}]}]}